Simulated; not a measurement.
{"material": "amorphous In₆₃Zn₂₂Hf₈Sn₇ oxide", "family": "amorphous oxide semiconductors", "design": {"base": "In", "second": "Hf", "second_percent": 8, "third": "Sn", "third_percent": 7, "fourth": "Zn", "fourth_percent": 22}, "nominal_atomic_percent": {"Hf": 3.25, "In": 25.56, "O": 59.43, "Sn": 2.84, "Zn": 8.92}, "method": "The learned potential PET-MAD-S 1.6 cooled 6 melts of about 102 atoms (starting temperature 3100 to 3400 K) at 68 to 210 K/ps, with its pressure corrected to DFT's, to 45% of their starting temperature, and then to 300 K in a few ps. r²SCAN+rVV10 then relaxed each glass's atoms and volume at 0 K. Springs kept the hot anions from pairing. So fast a quench leaves more disorder than a real glass has, and the composition may really crystallise or unmix. VASP then calculated the cells in r²SCAN+rVV10 at one k-point, without spin. A cell counts as relaxed if no force is over 0.15 eV/Å. A learned potential proposes how the ions follow a strain or a field, and directions in which it slides are pinned. That can leave one cell's modulus a fifth too high. The moduli are Voigt's averages, an upper bound. Neighbours are counted within 1.32 times the cation's usual distance to its three nearest anions, and their means are over the cations. The mean bond length averages each kind of bond's median. The formation energy is from the elements' crystals and molecules, whose runs had their own cutoff and k-meshes, with no correction. The electrons' responses are plain r²SCAN's. ε∞ is from our DFT code, by perturbation theory on a 3×3×3 mesh, with the cells as VASP had relaxed them. The ions' part of κ is VASP's, with Born charges from a finite field at one k-point. The spectrum is VASP's, of independent electrons on a 3×3×3 mesh, with the empty bands raised by HSE06's shift. Tauc's line is fitted where α is 30,000 to 200,000 per cm, and no gap is given where it ends well below the cells' lowest transitions. The index is at 633 nm, from our DFT code's ε∞, with that spectrum's dispersion.", "check_against_measurements": {"summary": "Against measurements on dense films and bulk glasses of oxides and oxynitrides, this method's mean error, and its root-mean-square error in a change, were: density 1% low and 5% (45 cases); Young's modulus 18% low and 21% (29 cases); index 1% high and 3% (34 cases); dielectric constant κ 3% low and 37% (76 cases); Tauc gap 13% low and 23% (31 cases, and 1 with no value). Over amorphous materials of all sorts, they were 1% high and 2% for 50 bond lengths, and 1% high and 13% for 53 coordination numbers. No formation energy or thermal conductivity was compared. Those cases had ε∞ from VASP's finite field at one k-point, so the index and κ with our DFT code's ε∞ haven't been compared with measurements.", "properties": {"density": {"bar": "met", "least_change_taken_as_resolved": "12%"}, "Young's modulus": {"bar": "missed, with an error in a change of 21% (23% among films), against a bar of 11% and 64% for predicting no change", "least_change_taken_as_resolved": "26%"}, "refractive index": {"bar": "missed, with an error in a change of 4.1% among films, against a bar of 3.5% and 19% for predicting no change", "least_change_taken_as_resolved": "7%"}, "dielectric constant κ": {"bar": "missed, with an error in a change of 37% (45% among films), against a bar of 15% and 90% for predicting no change", "least_change_taken_as_resolved": "57%"}, "mean bond length": {"bar": "missed, with an error in a change of 2.7% among films, against a bar of 2% and 22% for predicting no change", "least_change_taken_as_resolved": "4%"}, "mean coordination number": {"bar": "missed, with an error in a change of 13% (15% among films), against a bar of 10% and 69% for predicting no change", "least_change_taken_as_resolved": "17%"}}}, "density_g_per_cm3": {"mean": 6.93, "standard_error": 0.047, "cells": 6}, "youngs_modulus_gpa": {"mean": 114.032, "standard_error": 4.432, "cells": 6}, "refractive_index": {"mean": 2.162, "standard_error": 0.006, "cells": 4}, "static_dielectric_constant": {"mean": 16.748, "standard_error": 0.629, "cells": 4}, "mean_coordination": {"mean": 5.413, "standard_error": 0.044, "cells": 6}, "mean_bond_length_angstrom": {"mean": 2.119, "standard_error": 0.003, "cells": 6}, "formation_energy_ev_per_atom": {"mean": -1.932, "standard_error": 0.014, "cells": 6}, "reuss_lower_bound_on_youngs_modulus_gpa": 106.045, "neighbours": {"Hf": {"O": {"number": 6.1, "median_distance_angstrom": 2.086}}, "In": {"O": {"number": 5.641, "median_distance_angstrom": 2.162}}, "O": {"Hf": {"number": 0.337, "median_distance_angstrom": 2.086}, "In": {"number": 2.431, "median_distance_angstrom": 2.162}, "Sn": {"number": 0.273, "median_distance_angstrom": 2.067}, "Zn": {"number": 0.652, "median_distance_angstrom": 1.997}}, "Sn": {"O": {"number": 5.824, "median_distance_angstrom": 2.067}}, "Zn": {"O": {"number": 4.37, "median_distance_angstrom": 1.997}}}, "notes_on_the_results": {"remarks": ["2 of the 6 melts showed Bragg peaks at first, and ended amorphous only when cooled again, faster.", "HSE06's highest filled and lowest empty levels at Γ, which may be a defect's, lie 1.97, 2.38, 2.32, 2.46 eV apart in the cells. It puts the six levels on each side of the gap 1.11 eV further apart, on average, than r²SCAN does.", "No Tauc gap is given, since the fitted line ends below the cells' lowest transitions.", "The cells' own indices are 2.149, 2.170, 2.156, 2.174, and those cells' mean density is 6.928 g/cm³."]}, "run_times": ["r²SCAN response to a field in our DFT code, 4 runs (101 to 104 atoms): 30 to 35 s each on one H100."]}